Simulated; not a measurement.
{"material": "amorphous Ge₀.₉Ga₀.₁O₁.₉₅ on monolayer WSe₂", "family": "amorphous insulators on monolayer channels", "design": {"channel": "WSe2", "host": "Ge", "guest": "Ga", "share": 0.1, "nitrogen": 0}, "what": "one periodic stack of amorphous Ge₀.₉Ga₀.₁O₁.₉₅ and monolayer WSe₂, with two interfaces", "formula": "Ga4W12Ge40H8O90Se24", "method": "A stack is periodic, with one perfect trigonal prismatic sheet of 12 formula units between the two faces of a film of the insulator. The film was melted and quenched alone by the learned potential PET-MAD, with every mass set to 25 u, and four hydrogens on each face, which extra anions balance (two H₂O in an oxide). Restraints kept it within 21 Å, the anions apart, and each hydrogen on an anion near its face. That potential, with D3's dispersion, laid the sheet on the film and set the stack's height. Then r²SCAN+rVV10 relaxed its atoms for up to about eight steps at Γ, and r²SCAN at one other k-point lined up the sheet and the film's middle by the potentials at their atoms. The insulator's edges are medians over 6 cells of the glass alone, which PET-MAD quenched and r²SCAN relaxed. They are from PBE0 with 1/ε∞ of exact exchange, in one snapshot of PET-MAD's zero-point and 300 K vibrations. The sheet is cut from the 2H crystal, as r²SCAN+rVV10 relaxes that. Its edges are the free sheet's in HSE06, each moved as spin–orbit coupling moves r²SCAN's. The code is our DFT code, but for the crystal, the spin–orbit shifts and the glass's ε∞, which are VASP's.", "check_against_measurements": {"summary": "This method failed its check, against 20 barriers for holes by photoemission on MoS₂ and WS₂ of one or more layers. A change of insulator was 1.31 eV off (root mean square), where 0.5 was allowed and predicting no change gives 1.28. The values were 1.0 eV off, and the worst, one each of TiO₂ and ZnO, 2.5 eV. Three changes of channel on silica were 0.95 eV off, against 0.57. Six conduction edges by internal photoemission were from 0.4 eV too low to 1.4 eV too high. These figures are from before hydrogen was tethered to the anions in the melt. The channel's gap, which the barrier for electrons subtracts, is unchecked, as are the density, the permittivity and the bonds.", "properties": {}}, "caveats": ["The barriers rest on the dipoles of the film's faces, which the potential and the assumed amount of hydrogen set, and the standard errors leave that out. The potential feels no long-range field, and nothing keeps a film unpolarised. So a stack's barriers are for the film's middle, between faces whose own can differ by 2 eV. An insulator that is grown on a sheet may meet it quite differently, and its screening of the sheet's gap isn't included.", "A stack has a gap if r²SCAN gives it over 0.3 eV at its one k-point. The others are averaged in, and the mean is unsound if they are the majority.", "By our own rule, a cell is partly crystallised if its cations' strongest Bragg peak is over half a perfect crystal's. Glassy ones have 0.15 to 0.4 of it, and some lie between.", "The hybrid's gaps of these glasses can miss those of real films by about 2 eV either way. Silica's is 9.9 eV against a measured 8.9 (Afanas'ev and Stesmans, 2000).", "The quick quench leaves defects in some films, such as molecules of water, or silicon with under four anions."], "this_stack": {"electron_barrier_ev": 0.561, "hole_barrier_ev": 4.303, "r2scan_gap_at_one_k_point_ev": 1.139}, "mean_of_all_stacks": {"electron_barrier_ev": -0.31, "hole_barrier_ev": 5.174, "percent_with_a_gap": 93.75}, "partly_crystallised": false, "strongest_bragg_peak_of_the_cations": 0.241, "closest_pair_across_without_hydrogen": {"atoms": "Se–O", "angstrom": 2.96}, "hydrogens_on_no_anion": 0, "quench_ps": 15.3, "structure_from_learned_potential": {"lattice_angstrom": [[11.424, 0.0, 0.0], [-5.712, 9.894, 0.0], [0.0, 0.0, 27.935]], "sites_fractional": [["W", 0.1678, 0.6464, 0.0551], ["Se", 0.8375, 0.315, 0.9972], ["Se", 0.8356, 0.3138, 0.1154], ["W", 0.3338, 0.9798, 0.0553], ["Se", 0.0008, 0.6465, 0.9959], ["Se", 0.0029, 0.6483, 0.1152], ["W", 0.1676, 0.1471, 0.0555], ["Se", 0.8342, 0.8127, 0.9957], ["Se", 0.8348, 0.8137, 0.1148], ["W", 0.3346, 0.4804, 0.0554], ["Se", 0.002, 0.148, 0.9958], ["Se", 0.0012, 0.146, 0.1154], ["W", 0.5007, 0.8126, 0.0548], ["Se", 0.168, 0.4794, 0.9958], ["Se", 0.1691, 0.4815, 0.1153], ["W", 0.5009, 0.3129, 0.0556], ["Se", 0.1679, 0.9809, 0.9957], ["Se", 0.168, 0.9803, 0.115], ["W", 0.668, 0.6468, 0.0554], ["Se", 0.3354, 0.3138, 0.9958], ["Se", 0.3345, 0.3136, 0.1148], ["W", 0.836, 0.9806, 0.0552], ["Se", 0.5017, 0.6462, 0.9957], ["Se", 0.5013, 0.6473, 0.1147], ["W", 0.6688, 0.1477, 0.0555], ["Se", 0.3346, 0.8137, 0.9954], ["Se", 0.334, 0.8125, 0.114], ["W", 0.8365, 0.4808, 0.0562], ["Se", 0.5014, 0.1469, 0.9963], ["Se", 0.5005, 0.146, 0.1146], ["W", 0.0015, 0.814, 0.0554], ["Se", 0.6693, 0.4788, 0.9968], ["Se", 0.6679, 0.4803, 0.1152], ["W", 0.0028, 0.3137, 0.0563], ["Se", 0.6689, 0.9813, 0.9957], ["Se", 0.668, 0.9792, 0.1141], ["O", 0.7225, 0.2081, 0.7173], ["O", 0.561, 0.2361, 0.5153], ["O", 0.4627, 0.4795, 0.7334], ["Ge", 0.6683, 0.0092, 0.3367], ["Ge", 0.5395, 0.4938, 0.8489], ["Ge", 0.9344, 0.5674, 0.6245], ["O", 0.2868, 0.7865, 0.7495], ["O", 0.2589, 0.0022, 0.6479], ["O", 0.2646, 0.6158, 0.6766], ["O", 0.0474, 0.7191, 0.3364], ["O", 0.0872, 0.8432, 0.4231], ["O", 0.8134, 0.2786, 0.5286], ["Ge", 0.4908, 0.333, 0.3821], ["Ge", 0.9855, 0.0616, 0.4875], ["Ge", 0.87, 0.7511, 0.5663], ["O", 0.3254, 0.3793, 0.6412], ["O", 0.9687, 0.443, 0.7547], ["Ge", 0.0459, 0.8362, 0.4835], ["Ge", 0.8248, 0.3898, 0.72], ["O", 0.8912, 0.0401, 0.5386], ["Ge", 0.0603, 0.263, 0.2694], ["O", 0.5108, 0.964, 0.6862], ["Ge", 0.0976, 0.6079, 0.3599], ["O", 0.6158, 0.5476, 0.6543], ["O", 0.906, 0.0711, 0.8683], ["Ge", 0.2905, 0.5086, 0.3251], ["Ge", 0.9201, 0.8483, 0.7443], ["Ge", 0.4235, 0.9472, 0.7393], ["O", 0.0243, 0.5351, 0.5822], ["O", 0.6082, 0.7352, 0.4365], ["O", 0.083, 0.4723, 0.4959], ["O", 0.8335, 0.7529, 0.3804], ["Ge", 0.006, 0.8241, 0.3694], ["Ge", 0.4536, 0.0527, 0.3917], ["Ge", 0.3237, 0.1213, 0.695], ["Ge", 0.6968, 0.1255, 0.7764], ["O", 0.0447, 0.7071, 0.6589], ["O", 0.7957, 0.0504, 0.7717], ["O", 0.758, 0.7764, 0.7222], ["O", 0.4938, 0.3533, 0.23], ["O", 0.0932, 0.7257, 0.5068], ["O", 0.1716, 0.6405, 0.4161], ["O", 0.8752, 0.9779, 0.4399], ["Ge", 0.4001, 0.1223, 0.495], ["O", 0.8202, 0.5909, 0.5894], ["O", 0.9841, 0.9761, 0.7879], ["O", 0.6233, 0.5834, 0.9014], ["O", 0.3404, 0.7508, 0.4984], ["Ga", 0.5944, 0.6556, 0.7454], ["O", 0.7869, 0.0686, 0.6295], ["Ge", 0.48, 0.5698, 0.4254], ["O", 0.7543, 0.2572, 0.8153], ["O", 0.1611, 0.3346, 0.322], ["O", 0.3895, 0.0112, 0.4485], ["O", 0.3502, 0.4818, 0.4669], ["O", 0.6812, 0.2573, 0.9128], ["O", 0.4792, 0.263, 0.6759], ["Ge", 0.5943, 0.3236, 0.2803], ["O", 0.3931, 0.5026, 0.2776], ["Ge", 0.3479, 0.683, 0.6231], ["O", 0.2165, 0.6096, 0.3181], ["Ge", 0.089, 0.8765, 0.6467], ["Ge", 0.8659, 0.3442, 0.3067], ["Ge", 0.1719, 0.6436, 0.4799], ["O", 0.3126, 0.2422, 0.3756], ["Ge", 0.3322, 0.3362, 0.2582], ["O", 0.6587, 0.6081, 0.803], ["O", 0.4943, 0.7361, 0.7506], ["O", 0.5671, 0.9976, 0.5341], ["O", 0.8764, 0.7612, 0.5034], ["O", 0.2347, 0.5129, 0.7699], ["O", 0.9526, 0.4462, 0.3552], ["Ga", 0.6588, 0.0978, 0.6562], ["O", 0.3907, 0.9298, 0.2163], ["Ge", 0.391, 0.8863, 0.5401], ["Ge", 0.3399, 0.4396, 0.5809], ["Ge", 0.5411, 0.0376, 0.2457], ["Ge", 0.6473, 0.174, 0.5503], ["O", 0.2617, 0.2976, 0.5455], ["O", 0.1868, 0.3016, 0.2247], ["Ge", 0.3254, 0.6601, 0.7359], ["Ge", 0.9298, 0.1228, 0.5952], ["Ge", 0.2639, 0.3088, 0.4832], ["O", 0.2827, 0.1748, 0.2803], ["O", 0.5396, 0.3957, 0.3222], ["O", 0.3542, 0.0521, 0.7448], ["O", 0.2764, 0.5494, 0.581], ["O", 0.5173, 0.1507, 0.2817], ["O", 0.736, 0.46, 0.7467], ["Ga", 0.146, 0.2377, 0.6693], ["O", 0.0947, 0.2261, 0.4651], ["O", 0.0279, 0.9221, 0.6962], ["Ge", 0.4711, 0.4105, 0.68], ["O", 0.3386, 0.8164, 0.5974], ["O", 0.586, 0.9424, 0.2817], ["O", 0.3153, 0.9902, 0.5363], ["O", 0.9696, 0.3461, 0.2596], ["O", 0.5441, 0.9725, 0.3798], ["O", 0.7421, 0.9159, 0.3529], ["O", 0.3207, 0.003, 0.3497], ["Ga", 0.6847, 0.3333, 0.8555], ["O", 0.6247, 0.1884, 0.6102], ["O", 0.7681, 0.4046, 0.2767], ["O", 0.3559, 0.2306, 0.4658], ["O", 0.5338, 0.0017, 0.7885], ["O", 0.5617, 0.2303, 0.3887], ["O", 0.6718, 0.1507, 0.2086], ["Ge", 0.9392, 0.0931, 0.8063], ["Ge", 0.7594, 0.8426, 0.4059], ["O", 0.5105, 0.5359, 0.5653], ["O", 0.0705, 0.9843, 0.3399], ["Ge", 0.9797, 0.3937, 0.5467], ["O", 0.3927, 0.5016, 0.8478], ["O", 0.0549, 0.3099, 0.6966], ["Ge", 0.8012, 0.578, 0.7942], ["O", 0.5288, 0.3384, 0.8446], ["O", 0.027, 0.2972, 0.5807], ["O", 0.8464, 0.424, 0.6595], ["Ge", 0.6042, 0.6523, 0.6111], ["O", 0.0297, 0.8687, 0.588], ["O", 0.8127, 0.5177, 0.8494], ["O", 0.9413, 0.7245, 0.7748], ["O", 0.9478, 0.092, 0.2757], ["O", 0.2368, 0.201, 0.7136], ["O", 0.1046, 0.0069, 0.496], ["O", 0.5163, 0.7276, 0.6342], ["O", 0.7713, 0.1844, 0.3314], ["O", 0.0562, 0.2638, 0.8], ["O", 0.7499, 0.7872, 0.5887], ["Ge", 0.2449, 0.1003, 0.3379], ["O", 0.5618, 0.4755, 0.417], ["Ge", 0.0786, 0.3764, 0.7534], ["O", 0.3992, 0.5716, 0.3726], ["O", 0.0552, 0.1091, 0.6254], ["H", 0.5448, 0.4303, 0.2088], ["H", 0.7054, 0.1075, 0.1871], ["H", 0.3332, 0.8542, 0.2367], ["H", 0.9785, 0.0468, 0.2978], ["H", 0.868, 0.9767, 0.8758], ["H", 0.7168, 0.1982, 0.9067], ["H", 0.7119, 0.5921, 0.8998], ["H", 0.3423, 0.4771, 0.8179]]}, "structure_after_r2scan": {"lattice_angstrom": [[11.424, 0.0, 0.0], [-5.712, 9.894, 0.0], [0.0, 0.0, 27.935]], "sites_fractional": [["W", 0.1656, 0.6186, 0.0596], ["Se", 0.8357, 0.287, 0.0008], ["Se", 0.8354, 0.2876, 0.1194], ["W", 0.3327, 0.9527, 0.0599], ["Se", 0.9989, 0.6192, 0.9999], ["Se", 0.0002, 0.6197, 0.1197], ["W", 0.1658, 0.1187, 0.0603], ["Se", 0.8325, 0.7859, 0.0003], ["Se", 0.8332, 0.7862, 0.1198], ["W", 0.3336, 0.454, 0.0601], ["Se", 0.0003, 0.1194, 0.0002], ["Se", 0.9999, 0.1191, 0.1203], ["W", 0.4993, 0.7855, 0.06], ["Se", 0.1669, 0.4524, 0.9999], ["Se", 0.1671, 0.4539, 0.12], ["W", 0.4997, 0.2856, 0.0596], ["Se", 0.1662, 0.9529, 0.0002], ["Se", 0.1664, 0.9522, 0.1201], ["W", 0.6654, 0.6194, 0.0602], ["Se", 0.3326, 0.2862, 0.0003], ["Se", 0.3336, 0.2866, 0.1195], ["W", 0.8339, 0.9534, 0.0602], ["Se", 0.4996, 0.6198, 0.0001], ["Se", 0.4995, 0.6198, 0.1202], ["W", 0.6665, 0.1206, 0.0599], ["Se", 0.3331, 0.7859, 1.0], ["Se", 0.3315, 0.7845, 0.1191], ["W", 0.8335, 0.4531, 0.0601], ["Se", 0.4994, 0.119, 0.9998], ["Se", 0.4986, 0.1194, 0.1193], ["W", 0.9998, 0.7861, 0.06], ["Se", 0.6668, 0.453, 0.0003], ["Se", 0.6653, 0.452, 0.1198], ["W", 0.0017, 0.2862, 0.0603], ["Se", 0.6666, 0.9532, 0.0004], ["Se", 0.6664, 0.9531, 0.1195], ["O", 0.7176, 0.2156, 0.7158], ["O", 0.5605, 0.2429, 0.5152], ["O", 0.4611, 0.4891, 0.7324], ["Ge", 0.672, 0.0152, 0.3362], ["Ge", 0.5416, 0.5035, 0.8487], ["Ge", 0.9328, 0.576, 0.6235], ["O", 0.2828, 0.7939, 0.7476], ["O", 0.2579, 0.0115, 0.6466], ["O", 0.2615, 0.6222, 0.6752], ["O", 0.0528, 0.7269, 0.3371], ["O", 0.0964, 0.8581, 0.4237], ["O", 0.813, 0.2864, 0.5288], ["Ge", 0.4969, 0.3421, 0.3785], ["Ge", 0.9873, 0.0706, 0.4872], ["Ge", 0.8694, 0.7597, 0.5649], ["O", 0.3251, 0.3888, 0.6406], ["O", 0.9645, 0.4512, 0.752], ["Ge", 0.0513, 0.8471, 0.4839], ["Ge", 0.8187, 0.3974, 0.7185], ["O", 0.8913, 0.0483, 0.5377], ["Ge", 0.0627, 0.2652, 0.2685], ["O", 0.5075, 0.9694, 0.6844], ["Ge", 0.0992, 0.6113, 0.359], ["O", 0.6173, 0.5577, 0.6536], ["O", 0.898, 0.0802, 0.8658], ["Ge", 0.2888, 0.5077, 0.3241], ["Ge", 0.9157, 0.856, 0.7424], ["Ge", 0.4215, 0.9537, 0.7378], ["O", 0.0243, 0.5422, 0.582], ["O", 0.6109, 0.7408, 0.4343], ["O", 0.0819, 0.4786, 0.4955], ["O", 0.8412, 0.7622, 0.3813], ["Ge", 0.0139, 0.8335, 0.3698], ["Ge", 0.4602, 0.0631, 0.3906], ["Ge", 0.3234, 0.1305, 0.6939], ["Ge", 0.694, 0.1339, 0.7755], ["O", 0.0444, 0.7167, 0.657], ["O", 0.7944, 0.0612, 0.7683], ["O", 0.7535, 0.7861, 0.7204], ["O", 0.5029, 0.3662, 0.2287], ["O", 0.0926, 0.7312, 0.5063], ["O", 0.1697, 0.6426, 0.4159], ["O", 0.8771, 0.9868, 0.4396], ["Ge", 0.4009, 0.1296, 0.4937], ["O", 0.8199, 0.5987, 0.587], ["O", 0.9798, 0.9832, 0.7862], ["O", 0.6223, 0.589, 0.9019], ["O", 0.3408, 0.7583, 0.4968], ["Ga", 0.5921, 0.6651, 0.7456], ["O", 0.7843, 0.0778, 0.6269], ["Ge", 0.4827, 0.5752, 0.4235], ["O", 0.7535, 0.2672, 0.8135], ["O", 0.1563, 0.3361, 0.3226], ["O", 0.3955, 0.0213, 0.4474], ["O", 0.3535, 0.4888, 0.4654], ["O", 0.6823, 0.274, 0.9137], ["O", 0.4783, 0.2724, 0.6744], ["Ge", 0.5987, 0.3292, 0.2768], ["O", 0.3904, 0.5028, 0.2767], ["Ge", 0.3455, 0.69, 0.6221], ["O", 0.2192, 0.6133, 0.318], ["Ge", 0.0879, 0.8864, 0.6455], ["Ge", 0.8686, 0.3481, 0.3044], ["Ge", 0.1719, 0.6496, 0.4794], ["O", 0.3184, 0.251, 0.3736], ["Ge", 0.3368, 0.3409, 0.2538], ["O", 0.6595, 0.6195, 0.8023], ["O", 0.49, 0.7437, 0.7491], ["O", 0.5665, 0.0046, 0.5337], ["O", 0.8797, 0.7721, 0.502], ["O", 0.2293, 0.5195, 0.7683], ["O", 0.9528, 0.4519, 0.3531], ["Ga", 0.657, 0.1049, 0.6559], ["O", 0.3892, 0.9334, 0.2173], ["Ge", 0.3906, 0.8929, 0.5389], ["Ge", 0.3395, 0.4477, 0.5803], ["Ge", 0.5407, 0.0387, 0.2462], ["Ge", 0.6466, 0.1809, 0.5503], ["O", 0.264, 0.306, 0.5446], ["O", 0.1872, 0.3043, 0.223], ["Ge", 0.3209, 0.6667, 0.7349], ["Ge", 0.9299, 0.1306, 0.5945], ["Ge", 0.2659, 0.3165, 0.4823], ["O", 0.2843, 0.1808, 0.2785], ["O", 0.5444, 0.4018, 0.3189], ["O", 0.3544, 0.0607, 0.7432], ["O", 0.2757, 0.5573, 0.5794], ["O", 0.519, 0.1559, 0.281], ["O", 0.7303, 0.4681, 0.7447], ["Ga", 0.1453, 0.2459, 0.6688], ["O", 0.0964, 0.2348, 0.4647], ["O", 0.0227, 0.9302, 0.6939], ["Ge", 0.4723, 0.4208, 0.6794], ["O", 0.3353, 0.8225, 0.5959], ["O", 0.5841, 0.9433, 0.283], ["O", 0.3128, 0.9948, 0.5341], ["O", 0.9728, 0.349, 0.258], ["O", 0.5517, 0.9829, 0.3805], ["O", 0.7481, 0.9237, 0.3526], ["O", 0.3264, 0.0115, 0.349], ["Ga", 0.6865, 0.3432, 0.8554], ["O", 0.6204, 0.1943, 0.6099], ["O", 0.7724, 0.4096, 0.2747], ["O", 0.3561, 0.2372, 0.4646], ["O", 0.5314, 0.008, 0.7871], ["O", 0.5676, 0.2402, 0.3877], ["O", 0.6779, 0.1548, 0.2123], ["Ge", 0.9347, 0.1003, 0.8044], ["Ge", 0.7645, 0.8503, 0.4055], ["O", 0.5102, 0.5441, 0.5645], ["O", 0.0764, 0.9915, 0.3393], ["Ge", 0.9799, 0.4013, 0.5466], ["O", 0.3971, 0.5154, 0.846], ["O", 0.0515, 0.3169, 0.6947], ["Ge", 0.7992, 0.586, 0.7925], ["O", 0.5321, 0.3494, 0.8414], ["O", 0.0291, 0.3046, 0.5794], ["O", 0.8416, 0.4322, 0.6578], ["Ge", 0.6033, 0.6607, 0.6104], ["O", 0.0288, 0.8777, 0.5866], ["O", 0.8151, 0.527, 0.847], ["O", 0.9383, 0.7312, 0.7713], ["O", 0.948, 0.0944, 0.275], ["O", 0.2351, 0.2082, 0.713], ["O", 0.107, 0.0173, 0.4963], ["O", 0.5145, 0.7356, 0.6329], ["O", 0.7748, 0.1901, 0.3307], ["O", 0.0525, 0.2711, 0.7978], ["O", 0.7483, 0.7947, 0.5869], ["Ge", 0.2505, 0.1083, 0.336], ["O", 0.5652, 0.4823, 0.4146], ["Ge", 0.0733, 0.3835, 0.7517], ["O", 0.4004, 0.5745, 0.371], ["O", 0.0553, 0.1171, 0.6246], ["H", 0.5286, 0.3798, 0.1944], ["H", 0.7127, 0.1148, 0.19], ["H", 0.3457, 0.8428, 0.2302], ["H", 0.9798, 0.0471, 0.2955], ["H", 0.8714, 0.9893, 0.8757], ["H", 0.7285, 0.223, 0.9108], ["H", 0.711, 0.5977, 0.9018], ["H", 0.3419, 0.4794, 0.8175]]}, "definitions": "The barrier for holes is the channel's valence edge less the insulator's, and that for electrons is the insulator's conduction edge less the channel's. By our own rule, the glass's valence edge passes over one filled level for every 20 anions, which in oxides usually puts it 0.2 to 0.7 eV under the highest, and with nitrogen can put it further. Its conduction edge passes over up to as many empty levels that are spread over fewer than ten atoms.", "run_times": ["r²SCAN and HSE06 on the channel in our DFT code, 2 runs (3 to 12 atoms): 24 to 45 s each on 16 vCPUs (AMD EPYC, Intel Xeon).", "melt, quench and vibrations of the glass with PET-MAD, 6 runs (115 atoms): 2,161 to 2,364 s each on 4 vCPUs (AMD EPYC).", "r²SCAN relaxation of the glass in our DFT code, 6 runs (115 atoms): 174 to 769 s each on 16 vCPUs (AMD EPYC, Intel Xeon).", "levels of the glass in our DFT code, once with HSE06 and twice with dielectric-dependent PBE0, 6 runs (115 atoms): 509 to 985 s each on 16 vCPUs (AMD EPYC, Intel Xeon).", "melt and quench of the film with PET-MAD, 16 runs (142 atoms): 1,406 to 2,376 s each on 4 vCPUs (AMD EPYC, Intel Xeon).", "relaxation of the sheet on the film with PET-MAD and D3, 16 runs (178 atoms): 425 to 786 s each on 4 vCPUs (AMD EPYC).", "r²SCAN+rVV10 relaxation of the stack in our DFT code, 16 runs (178 atoms): 83 to 462 s each on 16 vCPUs (AMD EPYC, Intel Xeon)."]}